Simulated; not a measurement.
{"material": "AlN with Lu on 16.7% of the cation sites, stress-free", "wanted": "its permittivity, stiffness and piezoelectric constants", "series": ["AlN with 8 X on cation sites, in a cell of 48 formula units, stress-free: the element X changes", "AlN with n Lu on cation sites, in a cell of 48 formula units, stress-free: the number n changes", "Wurtzites with 8 Lu on cation sites, in a cell of 48 formula units, stress-free: the host changes"], "method": "Plane-wave PAW DFT in our DFT code, at 0 K, in a neutral periodic cell of 48 formula units, Al40Lu8N48, with a smooth cutoff centred at 570 eV (510 in HSE06). Structures were searched with the learned potential PET-MAD, and relaxed on the forces of r²SCAN+rVV10. The cations are in one fixed quasi-random arrangement. The cell's a and c are relaxed, and it keeps its hexagonal shape. Values in r²SCAN, PBEsol, LDA and HSE06 are each relaxed again in that functional, on its own lattice. Gaps are between the last filled and the first empty level on four k-points that include Γ, after a search for lower electronic states. Optical permittivities and Born charges are by perturbation theory, on k-points that our DFT code refines. The ions' harmonic response, the stiffness and the Berry phases are by finite differences on the k-point (¼, ¼, ¼), and in HSE06 on those four points.", "definitions": "Permittivities are relative and at fixed strain, stiffnesses are at fixed field, and piezoelectric constants are the proper ones. All are those of one domain, with no part from moving walls, hopping defects or a change of phase. Axis 3 is c, from a cation to the anion that it bonds along c, and the tensors are averaged about it. d33f = e33/C33 and e31f = e31 − e33·C13/C33 are a clamped film's, kt² = e33²/(e33² + ε₀·ε33·C33), and the sound speed is the longitudinal one at open circuit. The effective polar frequency is that at which one vibration with all the Born charges' strength would give the ions' part of the permittivity. The shifts are means along axis 3, for a field or a strain along it, and linearity is tested only there. Coordinations are Hoppe's effective ones.", "known_errors": ["Mean errors of r²SCAN+rVV10 against measurements at room temperature, with marks that were set beforehand: undoped wurtzites' stiffness, 5% on 15 values (mark 10%); undoped wurtzites' piezoelectric constants, 17% on 6 values (mark 20%); undoped wurtzites' static permittivity, 8% on 5 values (mark 15%); AlScN's stiffness, 5% on 14 values (mark 10%) and 8% on 6 changes with doping (mark 50%); AlScN's piezoelectric constants e, 10% on 11 values (mark 20%) and 22% on 2 changes with doping (mark 50%); AlScN's piezoelectric constants d, 13% on 7 values (mark 30%); d33 in wurtzite alloys other than AlScN, 57% on 4 values (mark 30%), which misses; their gain in d33, 37% on 6 changes with doping (mark 50%); AlN alloys' coupling, 36% on 7 values (mark 30%) and 65% on 2 changes with doping (mark 50%), which misses; AlN alloys' sound speed, 6% on 5 values (mark 7%) and 20% on 3 changes with doping (mark 50%); AlN alloys' static permittivity, 19% on 8 values (mark 20%); wurtzites' optical permittivity, 12% on 11 values (mark 10%) and 37% on 5 changes with doping (mark 50%), which misses.", "For AlN and its alloys alone, the sizes were off by these amounts: static permittivity −35 to +15% (9 values); constants e −13 to +24% (14 values); constants d −22 to +28% (9 values); coupling −4 to +94% (7 values); stiffness −16 to +14% (19 values); optical permittivity −6 to −3% (3 values).", "Most alloys' measured values are films' or resonators', and laboratories differ by up to about half, so that error may not all be the method's. Strained films, GaN's piezoelectric constants and hosts other than AlN, GaN and ZnO weren't checked against measurements.", "Against denser k-meshes, in three alloys, the semilocal permittivities, stiffnesses and e33 moved by 0.2% at most, and the shears' e by under 2%.", "In 8 polar cells VASP, along our DFT code's patterns of shifts, differed on average by 12.6% in the ions' part of ε33, 1.2% in e33 and 0.3% in C33.", "In 12 nitride alloys, the standard deviation between two or three quasi-random arrangements was 0 to 8% in e33, 1 to 12% in d33f and 0 to 5% in ε33."], "phases": {"wurtzite": {"static_permittivity_33": {"r²SCAN+rVV10": 10.68, "r²SCAN": 10.72, "PBEsol": 11.38, "LDA": 11.11, "HSE06": 10.73}, "static_permittivity_11": {"r²SCAN+rVV10": 8.59, "r²SCAN": 8.61, "PBEsol": 9.11, "LDA": 8.92, "HSE06": 8.52}, "optical_permittivity_33": {"r²SCAN+rVV10": 4.81, "r²SCAN": 4.79, "PBEsol": 5.26, "LDA": 5.18, "HSE06": 4.66}, "optical_permittivity_11": {"r²SCAN+rVV10": 4.63, "r²SCAN": 4.61, "PBEsol": 5.04, "LDA": 4.97, "HSE06": 4.49}, "e33_C_per_m2": {"r²SCAN+rVV10": 1.85, "r²SCAN": 1.79, "PBEsol": 1.93, "LDA": 2.01, "HSE06": 1.87}, "e31_C_per_m2": {"r²SCAN+rVV10": -0.7, "r²SCAN": -0.67, "PBEsol": -0.72, "LDA": -0.75, "HSE06": -0.7}, "e15_C_per_m2": {"r²SCAN+rVV10": -0.32, "r²SCAN": -0.3, "PBEsol": -0.33, "LDA": -0.35, "HSE06": -0.32}, "d33_pm_per_V": {"r²SCAN+rVV10": 9.7, "r²SCAN": 9.3, "PBEsol": 11.5, "LDA": 11.6, "HSE06": 10.0}, "d31_pm_per_V": {"r²SCAN+rVV10": -4.0, "r²SCAN": -3.8, "PBEsol": -4.7, "LDA": -4.7, "HSE06": -4.1}, "d15_pm_per_V": {"r²SCAN+rVV10": -3.1, "r²SCAN": -2.9, "PBEsol": -3.5, "LDA": -3.5, "HSE06": -3.1}, "d33f_pm_per_V": {"r²SCAN+rVV10": 6.37, "r²SCAN": 6.17, "PBEsol": 7.25, "LDA": 7.23, "HSE06": 6.55}, "e31f_C_per_m2": {"r²SCAN+rVV10": -1.48, "r²SCAN": -1.41, "PBEsol": -1.59, "LDA": -1.67, "HSE06": -1.5}, "thickness_coupling_kt2_percent": {"r²SCAN+rVV10": 11.1, "r²SCAN": 10.4, "PBEsol": 12.2, "LDA": 12.9, "HSE06": 11.4}, "C33_GPa": {"r²SCAN+rVV10": 291, "r²SCAN": 291, "PBEsol": 266, "LDA": 277, "HSE06": 286}, "C11_GPa": {"r²SCAN+rVV10": 335, "r²SCAN": 334, "PBEsol": 314, "LDA": 329, "HSE06": 333}, "C12_GPa": {"r²SCAN+rVV10": 142, "r²SCAN": 139, "PBEsol": 138, "LDA": 146, "HSE06": 141}, "C13_GPa": {"r²SCAN+rVV10": 122, "r²SCAN": 120, "PBEsol": 120, "LDA": 128, "HSE06": 122}, "C44_GPa": {"r²SCAN+rVV10": 103, "r²SCAN": 104, "PBEsol": 95, "LDA": 99, "HSE06": 104}, "sound_speed_along_c_km_per_s": {"r²SCAN+rVV10": 8.21, "r²SCAN": 8.2, "PBEsol": 7.92, "LDA": 8.02, "HSE06": 8.17}, "gap_eV": {"r²SCAN+rVV10": 4.15, "r²SCAN": 4.17, "PBEsol": 3.51, "LDA": 3.75, "HSE06": 4.88}, "lattice_constants_A": {"r²SCAN+rVV10": [3.207, 5.047], "r²SCAN": [3.211, 5.057], "PBEsol": [3.214, 5.049], "LDA": [3.189, 5.005], "HSE06": [3.213, 5.046]}, "what_explains_them_in_r²SCAN+rVV10": {"c_over_a": 1.574, "mean_u": 0.3865, "least_and_most_buckling_of_a_column_A": [0.27, 0.67], "volume_per_cation_site_A3": 22.48, "density_g_per_cm3": 4.851, "by_element": {"Al": {"coordination": 4.0, "bond_A": 1.904, "bader_charge_e": 2.49, "born_charge_11_33_e": [2.58, 2.71], "shift_against_N_pm_per_MV_per_cm": 0.23, "shift_against_N_pm_per_percent_of_strain": 0.89}, "Lu": {"coordination": 4.0, "bond_A": 2.15, "bader_charge_e": 1.93, "born_charge_11_33_e": [2.84, 3.16], "shift_against_N_pm_per_MV_per_cm": 0.37, "shift_against_N_pm_per_percent_of_strain": 2.43}, "N": {"coordination": 3.8, "bond_A": 1.922, "bader_charge_e": -2.4, "born_charge_11_33_e": [-2.63, -2.79]}}, "largest_shear_stress_that_the_held_shape_leaves_GPa": 0.5, "effective_polar_frequency_11_33_per_cm": [626, 544], "ions'_part_of_the_permittivity_33": {"linear": 5.87, "between fields of ±1 MV/cm": 5.87}, "with_the_ions_clamped": {"e33_C_per_m2": -0.47, "C33_GPa": 415}, "ions'_part_of_e33_C_per_m2": {"linear": 2.32, "between strains of ±0.5%": 2.32}}}}, "changes": {"from": "AlN, stress-free", "the wurtzite phase's static permittivity along c": {"r²SCAN+rVV10": 1.53, "r²SCAN": 1.55, "PBEsol": 1.59, "LDA": 1.58, "HSE06": 1.58, "methods_agree_on_the_sign": "yes"}, "the wurtzite phase's e33, in C/m²": {"r²SCAN+rVV10": 0.34, "r²SCAN": 0.33, "PBEsol": 0.34, "LDA": 0.37, "HSE06": 0.34, "methods_agree_on_the_sign": "yes"}, "the wurtzite phase's d33 with its plane clamped, in pm/V": {"r²SCAN+rVV10": 2.45, "r²SCAN": 2.36, "PBEsol": 2.77, "LDA": 2.8, "HSE06": 2.53, "methods_agree_on_the_sign": "yes"}, "the wurtzite phase's thickness coupling kt², in %": {"r²SCAN+rVV10": 4.3, "r²SCAN": 4.0, "PBEsol": 4.6, "LDA": 5.0, "HSE06": 4.3, "methods_agree_on_the_sign": "yes"}, "the wurtzite phase's C33, in GPa": {"r²SCAN+rVV10": -93, "r²SCAN": -93, "PBEsol": -88, "LDA": -94, "HSE06": -95, "methods_agree_on_the_sign": "yes"}}, "r²SCAN+rVV10_structure_of_the_wurtzite_phase": {"cell_A": [[9.621, 0.0, 0.0], [0.0, 11.11, 0.0], [0.0, 0.0, 10.093]], "fractional_positions": {"Al": "0.0024 0.0006 0.0001; 0.1630 0.2472 0.9987; 0.9980 0.1622 0.2491; 0.1609 0.4087 0.2472; 0.9934 0.0003 0.5009; 0.1569 0.2505 0.4992; 0.9975 0.1662 0.7498; 0.1608 0.4100 0.7534; 0.0076 0.5038 0.9961; 0.1584 0.7549 0.0028; 0.0035 0.6736 0.2502; 0.1572 0.9232 0.2477; 0.9948 0.4995 0.5068; 0.1546 0.7567 0.5016; 0.9961 0.6680 0.7500; 0.1579 0.9214 0.7542; 0.3285 0.9993 0.0023; 0.4993 0.2508 0.0052; 0.3294 0.1731 0.2459; 0.5065 0.4026 0.2510; 0.5055 0.2442 0.4955; 0.3293 0.1602 0.7532; 0.3301 0.4905 0.0128; 0.4983 0.7528 0.9984; 0.5045 0.9254 0.2537; 0.5094 0.7546 0.5085; 0.4993 0.9194 0.7503; 0.8342 0.2508 0.9952; 0.6704 0.1610 0.2551; 0.6746 0.9978 0.5031; 0.8338 0.2495 0.5055; 0.6685 0.1648 0.7451; 0.8396 0.4184 0.7538; 0.6648 0.4994 0.9979; 0.8436 0.7503 0.9974; 0.8395 0.9195 0.2543; 0.6765 0.5004 0.5100; 0.8353 0.7496 0.5061; 0.6758 0.6722 0.7531; 0.8407 0.9149 0.7476", "Lu": "0.3305 0.0030 0.4907; 0.5036 0.4054 0.7470; 0.3287 0.6719 0.2375; 0.3293 0.4938 0.4809; 0.3275 0.6709 0.7505; 0.6690 0.0012 0.9926; 0.8418 0.4137 0.2456; 0.6695 0.6722 0.2463", "N": "0.9978 0.0039 0.1888; 0.1590 0.2463 0.1870; 0.9952 0.1638 0.4411; 0.1358 0.4066 0.4326; 0.9979 0.0048 0.6899; 0.1635 0.2456 0.6919; 0.9985 0.1654 0.9386; 0.1666 0.4119 0.9434; 0.0233 0.5151 0.1817; 0.1485 0.7671 0.1865; 0.9971 0.6635 0.4420; 0.1431 0.9133 0.4335; 0.0026 0.5006 0.6970; 0.1431 0.7637 0.6885; 0.0035 0.6656 0.9372; 0.1651 0.9188 0.9440; 0.3308 0.0046 0.2005; 0.5043 0.2397 0.1933; 0.3292 0.1916 0.4321; 0.5274 0.4064 0.4439; 0.3271 0.9959 0.7043; 0.4968 0.2216 0.6806; 0.3326 0.1667 0.9452; 0.4954 0.4160 0.9585; 0.3348 0.4745 0.2072; 0.5011 0.7751 0.1799; 0.3325 0.6894 0.4600; 0.5205 0.9121 0.4408; 0.3163 0.4885 0.6910; 0.5190 0.7591 0.6948; 0.3284 0.6611 0.9739; 0.4807 0.9107 0.9354; 0.6718 0.9996 0.2061; 0.8327 0.2305 0.1829; 0.6724 0.1626 0.4450; 0.8342 0.4151 0.4599; 0.6722 0.9983 0.6993; 0.8335 0.2516 0.6947; 0.6643 0.1878 0.9307; 0.8383 0.4194 0.9480; 0.6528 0.4911 0.1819; 0.8523 0.7617 0.1846; 0.6698 0.6647 0.4599; 0.8347 0.9134 0.4456; 0.6850 0.5096 0.6984; 0.8368 0.7517 0.6937; 0.6692 0.6693 0.9474; 0.8542 0.9086 0.9333"}}, "run_times": ["one phase's search with PET-MAD, and its r²SCAN+rVV10 relaxations in our DFT code (96 atoms): 242 s on 4 vCPUs (AMD EPYC).", "one phase's search with PET-MAD, and its r²SCAN+rVV10 relaxations in our DFT code (96 atoms): 133 s on 8 vCPUs (AMD EPYC).", "r²SCAN+rVV10 relaxations and responses to fields and strains, for 1 phase, in our DFT code (96 atoms): 1,020 s on 8 vCPUs (AMD EPYC).", "the phases relaxed again in r²SCAN, in our DFT code, with steps from PET-MAD (96 atoms): 56 s on 4 vCPUs (AMD EPYC).", "r²SCAN relaxations and responses to fields and strains, for 1 phase, in our DFT code (96 atoms): 662 s on 8 vCPUs (AMD EPYC).", "the phases relaxed again in PBEsol, in our DFT code, with steps from PET-MAD (96 atoms): 36 s on 4 vCPUs (AMD EPYC).", "PBEsol relaxations and responses to fields and strains, for 1 phase, in our DFT code (96 atoms): 475 s on 8 vCPUs (AMD EPYC).", "the phases relaxed again in LDA, in our DFT code, with steps from PET-MAD (96 atoms): 58 s on 4 vCPUs (AMD EPYC).", "LDA relaxations and responses to fields and strains, for 1 phase, in our DFT code (96 atoms): 397 s on 8 vCPUs (AMD EPYC).", "HSE06 relaxations and responses to fields and strains, for 1 phase, in our DFT code (96 atoms): 166 s on one H200."]}